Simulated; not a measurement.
{"formula": "TbBi2O4I", "space_group": "P4/mmm", "property": "orbital make-up of the electronic states", "method": {"name": "r²SCAN, with Löwdin's projections of the states", "program": "our DFT code", "known_error": "In our tests on 61 crystals, our DFT code and VASP agreed within 0.05 eV on a centre and 1 point on a share nine times in ten, but another choice of orbitals often changes a share by 10 to 60% of itself, and typically moves a centre by 0.1 eV, or by 0.3 for an early metal's d and 0.7 for a metal's p."}, "notes": ["Our DFT code projects the states on free atoms' orbitals, made orthogonal by Löwdin's method, and our own script averages over energy, so counts and shares are approximate.", "A shell's centre is the mean energy of the middle 80% of its filled states, over all its element's atoms, and its marks are the means around their 10% and 90% points. Its count includes its share of the bonds, so a formally empty shell has one too.", "What a shell has below the lowest energy that is counted, as in the 2s bands of N, O and F, is left out, so its count can be short.", "Energies are from the valence-band top, and states are counted down to −12 eV, or −17 for Bi 6s. A shell may have gaps between its marks, so its centre is a mean and needn't be a level. Weight in a distant band can pull a mark far out, and the centre too.", "The shares of the highest filled and the lowest empty state are means over any states that are degenerate with them. Those within 0.3 eV can differ, since a flatter band nearby can outweigh that state.", "The rest of the states lies in shells that aren't named, such as most elements' outer s, or in no orbital, as between the atoms. Most metals' empty p shells aren't projected on, so their neighbours' counts and shares take in part of that weight.", "The d shell of Tb is wide enough to take in part of the neighbours' states, so its weight in the filled states can be too high.", "These states are calculated without spin–orbit coupling, which would split Bi 6p and I 5p.", "The remaining notes are on the crystal's structure and ground state.", "Tb is calculated as trivalent, with its 4f electrons held in the core, so their moment and levels are left out. Its PAW file is pslibrary's, regenerated with an added f projector that was set by agreement with VASP.", "The gap in r²SCAN is typically 20 to 30% too narrow, by our tests.", "With spin–orbit coupling a gap in r²SCAN is usually too narrow, so it needn't be nearer the real one than the gap without.", "The ground state's values with spin–orbit coupling are our DFT code's without it, plus the changes that VASP finds in r²SCAN, since our DFT code can't add it with our PAW files that hold 4f electrons in the core."], "caution": "The crystal's structure or ground state is in some doubt; see the notes after the results.", "values": {"filled_shells": {"Tb 5d": {"electrons_per_atom": 1.1, "centre_eV": -3.32, "lower_mark_eV": -5.2, "upper_mark_eV": -1.5}, "Bi 6s": {"electrons_per_atom": 1.7, "centre_eV": -8.67, "lower_mark_eV": -10.4, "upper_mark_eV": -1.5}, "Bi 6p": {"electrons_per_atom": 1.5, "centre_eV": -3.73, "lower_mark_eV": -5.1, "upper_mark_eV": -1.7}, "O 2p": {"electrons_per_atom": 5.0, "centre_eV": -2.7, "lower_mark_eV": -5.1, "upper_mark_eV": -1.2}, "I 5p": {"electrons_per_atom": 5.5, "centre_eV": -1.48, "lower_mark_eV": -3.5, "upper_mark_eV": -0.4}}, "shares_within_0.3_eV_of_the_valence_band_top_percent": {"I 5p": 78, "O 2p": 16, "Bi 6s": 4, "Bi 6p": 1, "the rest": 1}, "shares_within_0.3_eV_of_the_conduction_band_bottom_percent": {"Bi 6p": 75, "I 5p": 3, "O 2p": 3, "Tb 5d": 2, "Bi 6s": 2, "the rest": 15}, "shares_of_the_highest_filled_state_percent": {"I 5p": 99, "the rest": 1}, "shares_of_the_lowest_empty_state_percent": {"Bi 6p": 78, "Tb 5d": 2, "Bi 6s": 2, "O 2p": 1, "the rest": 17}}, "structure": {"cell": {"a": 3.918, "c": 9.684}, "sites": [["Tb", "1a", 0, 0, 0], ["Bi", "2h", 0.5, 0.5, 0.2549], ["O", "4i", 0, 0.5, 0.1426], ["I", "1b", 0, 0, 0.5]], "relaxed_in": "r²SCAN", "starting_structure": "a measured one from the Crystallography Open Database"}, "ground_state": {"method": "r²SCAN", "program": "our DFT code", "energy_above_hull_meV_per_atom": 0, "magnetic_order_without_4f_moments": "none"}, "notes_on_the_results": {"notes": ["The remaining notes are on the crystal's structure and ground state.", "The ground state's band edges weren't searched for again with spin–orbit coupling, so its gap with that may be too wide."]}, "run_times": {"this_property": ["Our DFT code, r²SCAN single point with density of states (8 atoms, 147 k-points, 1,176-point k-mesh for the density of states): 8 s on 16 vCPUs (AMD EPYC)."]}}